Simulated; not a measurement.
{"formula": "MoO3", "space_group": "Pnma", "property": "core-level shift in X-ray photoemission", "of": {"line": "Mo 3d", "reference": "molybdenum, in space group 229"}, "method": {"name": "r²SCAN without spin–orbit coupling, with a core electron taken out of one atom in a supercell of 128 atoms, and the valence electrons relaxed (ΔSCF). Our own script subtracts the reference crystal's result", "program": "VASP 6.6.1, with our DFT code and pydefect 0.10.1 for a charged supercell's images", "known_error": "In our tests on 16 lines of oxides with a gap, 11 shifts were 0.4 to 1.5 eV above the measured ones, by 1.1 on average, and the others, which were Ti's and those of the narrow-gap Bi₂O₂Se, were up to 0.8 below them."}, "notes": ["The hole leaves the supercell charged. The screening part includes a correction of +0.33 eV for its periodic images, with the electrons' permittivity of 4.1 to 5.8 that our DFT code gives in r²SCAN.", "Counted from the valence band's top, as the known error's measurements of such crystals are too, a shift tells as much of that top as of the atom's charge. Counted from the Fermi level, as most spectra are, the line would lie higher by up to that top's real distance from the conduction band. The top is r²SCAN's, whose error differs between kinds of state, so a small shift between two crystals with unlike tops may be the functional's.", "A positive shift is a higher binding energy than the reference's. The initial-state part is from the level's depth in the ground state, and the screening part is positive where the hole is screened less well than in the reference. Satellites, vibrations and surfaces are left out.", "The level's depth is from the crystal's own cell, and the screening part from two runs of the supercell with the same settings, with the hole and without. There the hole's atom is a species of its own, and the others may have softer PAW files.", "The reference was calculated at its measured structure.", "The remaining notes are on the crystal's structure and ground state.", "A real form can lie above another if it is made at high pressure or temperature. DFT can also misrank two forms, as r²SCAN puts rutile above anatase, and hcp Co above bcc.", "The gap in r²SCAN+rVV10 is typically 20 to 30% too narrow, by our tests."], "caution": "The crystal's structure or ground state is in some doubt; see the notes after the results.", "values": {"binding_energy_from_the_valence_band_top_eV": 230.09, "binding_energy_shift_eV": 2.19, "initial_state_part_eV": 0.52, "screening_part_eV": 1.67, "counted_from": "the valence band's top", "reference_counted_from": "the Fermi level"}, "structure": {"cell": {"a": 13.767, "b": 3.677, "c": 3.906}, "sites": [["Mo", "4c", 0.105, 0.25, 0.0779], ["O", "4c", 0.0889, 0.25, 0.5206], ["O", "4c", 0.2256, 0.25, 0.0345], ["O", "4c", 0.4338, 0.25, 0.4999]], "relaxed_in": "r²SCAN+rVV10", "starting_structure": "a measured one from the Crystallography Open Database"}, "ground_state": {"method": "r²SCAN+rVV10", "program": "our DFT code", "energy_above_hull_meV_per_atom": 24, "magnetic_order": "none"}, "notes_on_the_results": {"notes": ["The remaining notes are on the crystal's structure and ground state.", "The crystal lies 24 meV per atom above another structure of this formula, in space group P2_1/c."]}, "run_times": {"this_property": ["Our DFT code, r²SCAN DFPT permittivity and Born charges with their ground state (16 atoms, 112 k-points, further k-points of its own for the field's response): 12 s on 16 vCPUs (AMD EPYC).", "pydefect, image-charge correction: 2 s on 4 vCPUs (AMD EPYC).", "Its runs, timed or not, include those on its reference."]}}